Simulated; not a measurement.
{"formula": "LaNbSi", "space_group": "P4/nmm", "property": "Bader charges", "method": {"name": "r²SCAN, with Bader's analysis of the density", "program": "our DFT code", "known_error": "In our tests on over 100 crystals, our DFT code's and VASP's mean charges of an element differed by 0.01 e in the median, and by about 0.3 e at most, in perchlorates, where our DFT code's match a calculation with all the electrons."}, "notes": ["A Bader charge is not an oxidation state: in a salt it's usually smaller, and in an alloy it also counts how the atoms share the space.", "Our own script averages the atoms' charges, and gives any maximum of the density on a bond between two like atoms of a non-metal or metalloid to those atoms.", "Electrons between the atoms, as in an electride, count as an atom's unless the density has a maximum there.", "The remaining notes are on the crystal's structure and ground state.", "r²SCAN can give a metal moments that are too large, or that the real one lacks, and can choose the wrong order."], "caution": "The crystal's structure or ground state is in some doubt; see the notes after the results.", "structure": {"origin_choice": 2, "cell": {"a": 4.071, "c": 8.47}, "sites": [["La", "2c", 0.25, 0.25, 0.3501], ["Nb", "2a", 0.75, 0.25, 0], ["Si", "2c", 0.25, 0.25, 0.7888]], "relaxed_in": "r²SCAN", "starting_structure": "a calculated one from the Alexandria database"}, "values": {"mean_charges_e": {"La": 1.13, "Nb": 0.53, "Si": -1.67}, "mean_basin_volumes_Å3": {"La": 26.3, "Nb": 17.8, "Si": 26.1}}, "ground_state": {"method": "r²SCAN", "program": "our DFT code", "energy_above_hull_meV_per_atom": 27, "magnetic_order": "ferromagnetic", "kind_of_order_is_decided_in_this_method": false}, "notes_on_the_results": {"notes": ["The remaining notes are on the crystal's structure and ground state.", "The magnetic order is undecided, since a rougher run with opposed spins, which are slight within the atomic spheres, ended near or below parallel spins and wasn't followed up."]}, "run_times": {"this_property": ["Our DFT code, r²SCAN single point with Bader charges, 2 runs (6 atoms, 576 k-points, spin-polarised): 58 to 81 s each on 4 vCPUs (AMD EPYC)."]}}